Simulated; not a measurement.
{"step": "H in the O vacancy + H on a nearby anion → the vacancy + H₂, in a cell of charge +2", "site": "a vacancy of O", "place": "1.9 Å into the amorphous Al₂O₃ from interface 1, amorphous InGaZn₄O₇ under amorphous Al₂O₃", "stack": "amorphous Al₂O₃ on amorphous InGaZn₄O₇", "series": ["the reactions of one O vacancy (at O101, a vacancy of O) in a stack of amorphous Al₂O₃ on amorphous InGaZn₄O₇, by the reagent", "the step H in the O vacancy + H on a nearby anion → the vacancy + H₂, in a cell of charge +2, at the O vacancy of amorphous Al₂O₃ in a stack of amorphous Al₂O₃ on amorphous InGaZn₄O₇, by its depth at interface 1, amorphous InGaZn₄O₇ under amorphous Al₂O₃"], "model": "The clean cell has 273 atoms and is 11.0 × 11.0 Å in the plane. It repeats 14 Å of amorphous InGaZn₄O₇ and 11 Å of amorphous Al₂O₃, with no vacuum. The periodic stack has 14 Å of amorphous InGaZn₄O₇ and 11 Å of amorphous Al₂O₃, with two abrupt interfaces and no hydrogen. Both glasses were melted and quenched together, with walls to keep their cations from mixing, on the learned potential NEP89, and then annealed on the learned potential PET-MAD, while a restraint kept the layers from polarising along the normal. This one was chosen from 10 that r²SCAN relaxed, by their energies, gaps, built-in fields and odd coordinations. r²SCAN aged it by keeping whichever of 490 local disturbances lowered it, and relaxed its atoms and its period at a fixed area. The disorder of so small a cell leaves a built-in field of about 0.6 V/nm in the amorphous Al₂O₃, in r²SCAN. It is one model of many possible local structures.", "method": "Plane-wave PAW DFT in our DFT code, with waves that fade out about a cutoff of 510 eV and end at 561, the one k-point (¼, ¼, ¼) and 0.01 eV of Gaussian smearing. A model of springs sketched routes for this step, with its possible partners and the sides from which they meet. A learned potential followed those, and proposed 4 routes. The meta-GGA r²SCAN took a single point at each one's top, and relaxed the ends of the lowest 2, with all atoms free in a fixed lattice. It ran a climbing-image nudged elastic band of five inner images on 1 of them. That path dipped under an end, so it was run again from the dip. The screened hybrid HSE06 then relaxed that route's ends and band again. The values in the double range-separated hybrid HISS are single points on HSE06's structures. A charge's periodic images are removed by this study's own solution of Komsa and Pasquarello's model for layered dielectrics. A band edge is the bulk's in the same functional, lined up by the potential in its layer. Every functional's start, top and end were solved with a search for lower electronic states. This is one step at one site of one model, and another mechanism can be lower. The energies have no vibrations, tunnelling or temperature.", "known_errors": "Against 10 measured activation energies of H₂'s reaction with dangling bonds and of the H's loss, with zero-point terms, HSE06 was 0.35 eV off on average (16% of their size). That missed our marks, but beat predicting no change between like cases. The others' mean misses were: HISS 0.36 eV (17%), r²SCAN 0.39 eV (18%). At the Si and Ge of a channel, its barriers counted from H₂ in the gas were on average 0.33 eV too low (21%), and its energies to free an H atom 0.48 eV too high (18%). Some of the measured barriers count from H₂ dissolved in the oxide, which could move that first error by 0.1 eV (6%) either way. Those are all in Si, SiGe, SiC or SiO₂, and no other material's, passivant's or step's energy was checked. In 162 cases drawn at random, a wider search from another seed found a top over 0.1 eV lower in r²SCAN for 11, by up to 1.05 eV (65% of its barrier). In 124 cases, VASP's r²SCAN barrier on the same structures differed by 0.01 eV on average (0.9%).", "notes": ["In r²SCAN another route's start, with the reactants placed otherwise, lies 0.33 eV under this one's, so the barrier from there is that much higher."], "conventions": "The reaction energy is the end's less the start's. Each is this route's own local minimum, with the reactants or the products side by side, and their lowest form can lie well under it. Atoms keep their numbers in the clean stack, but for added ones and the site's own H, which follow those, and z runs across the layers. Each near atom is given in one periodic image, so a bond may cross the cell's edge. An IAO charge is an atom's charge in our DFT code's intrinsic atomic orbitals. This thin cell's gap is wider than the bulk's, so it can hold a carrier on atoms that it would leave in a thick layer.", "bonds_in_HSE06": {"broken": ["Al176–O236", "Al192–H274", "O216–H275"], "formed": ["H274–H275"]}, "barrier_eV": {"HSE06": 0.61, "HISS": 0.64, "r²SCAN": 0.52}, "reverse_barrier_eV": {"HSE06": 0.52, "HISS": 0.64, "r²SCAN": 0.51}, "reaction_energy_eV": {"HSE06": 0.09, "HISS": 0.0, "r²SCAN": 0.01}, "agreement_of_the_functionals": {"spread_of_the_barrier": "0.12 eV, or 20% of HSE06's barrier", "all_give_the_reaction_energy_one_sign": false}, "paths": {"HSE06": {"distance_along_it_angstrom": [0.0, 0.41, 0.85, 1.29, 1.7, 2.1, 2.54], "uncorrected_energy_eV": [0.0, 0.05, 0.24, 0.62, 0.32, 0.16, 0.11], "lengths_angstrom": {"Al144–H274": [2.23, 2.33, 2.48, 2.47, 2.49, 2.44, 2.44], "Al146–H274": [2.65, 2.73, 2.89, 3.03, 2.98, 2.75, 2.57], "Al149–H274": [2.42, 2.52, 2.6, 2.54, 2.53, 2.48, 2.4], "Al176–O236": [2.08, 2.18, 2.35, 2.46, 2.5, 2.51, 2.52], "Al192–H274": [1.8, 1.78, 1.76, 1.97, 2.07, 2.12, 2.17], "O216–H275": [0.97, 0.97, 1.0, 1.26, 1.73, 2.03, 2.19], "H274–H275": [1.96, 1.79, 1.46, 0.98, 0.77, 0.76, 0.75]}}, "r²SCAN": {"distance_along_it_angstrom": [0.0, 0.41, 0.8, 1.25, 1.68, 2.37, 2.57], "uncorrected_energy_eV": [0.0, 0.06, 0.22, 0.53, 0.25, 0.04, 0.03], "lengths_angstrom": {"Al144–H274": [2.24, 2.33, 2.46, 2.49, 2.51, 2.45, 2.45], "Al146–H274": [2.66, 2.76, 2.92, 3.07, 3.01, 2.65, 2.58], "Al149–H274": [2.42, 2.5, 2.57, 2.54, 2.53, 2.4, 2.4], "Al176–O236": [2.09, 2.2, 2.35, 2.47, 2.52, 2.54, 2.54], "Al192–H274": [1.78, 1.76, 1.75, 1.92, 2.04, 2.15, 2.17], "O216–H275": [0.98, 0.98, 1.0, 1.26, 1.73, 2.16, 2.19], "H274–H275": [1.98, 1.78, 1.48, 1.0, 0.77, 0.75, 0.75]}}}, "hydrogen's_vibrations_in_r²SCAN": {"moving_atoms_with_all_others_held": ["H274", "H275"], "harmonic_modes_per_cm": {"start": [748, 852, 922, 1082, 1349, 3470], "top": ["632i", 634, 725, 1355, 1495, 1811], "end": [439, 504, 611, 723, 953, 4196]}, "zero_point_energy_to_add_eV": {"barrier": {"H": -0.149, "D": -0.105}, "reverse_barrier": {"H": -0.087, "D": -0.062}, "reaction_energy": {"H": -0.062, "D": -0.044}}}, "rates": {"about": "Estimates as (kT/h) exp(−barrier/kT), with any zero-point term above, and with no entropy or tunnelling. They are for atoms that already lie as at that end, so the supply of a reactant isn't in them. A barrier under 0.15 eV has none, nor has a path with no top between its ends, or an end that is held or that lies over a dip. The isotope ratio is from the harmonic partition functions of the modes above. An error of 0.1 eV is a factor of 18 at 125 °C, and of 6 at 400 °C.", "forward at 125 °C": {"log10_per_second": {"HSE06": 7.1, "HISS": 6.7, "r²SCAN": 8.2}, "spread_in_decades": 1.5, "rate_over_that_with_D_for_every_moving_H": 3.7}, "forward at 400 °C": {"log10_per_second": {"HSE06": 9.7, "HISS": 9.5, "r²SCAN": 10.4}, "spread_in_decades": 0.9, "rate_over_that_with_D_for_every_moving_H": 2.3}, "reverse at 125 °C": {"log10_per_second": {"HSE06": 7.4, "HISS": 5.9, "r²SCAN": 7.6}, "spread_in_decades": 1.7, "rate_over_that_with_D_for_every_moving_H": 2.9}, "reverse at 400 °C": {"log10_per_second": {"HSE06": 9.9, "HISS": 9.0, "r²SCAN": 10.0}, "spread_in_decades": 1.0, "rate_over_that_with_D_for_every_moving_H": 2.3}}, "electrons_in_HSE06": {"gap of amorphous InGaZn₄O₇, eV": 2.47, "start": {"iao_charges": {"H274": -0.31, "H275": 0.4, "Al192": 1.19, "Al144": 1.2, "Al146": 1.27, "Al149": 1.31, "O216": -0.74}}, "top": {"iao_charges": {"H274": -0.25, "H275": 0.27, "Al192": 1.25, "Al144": 1.23, "Al146": 1.27, "Al149": 1.32, "O216": -0.81}}, "end": {"iao_charges": {"H274": 0.0, "H275": 0.11, "Al192": 1.28, "Al144": 1.22, "Al146": 1.26, "Al149": 1.31, "O216": -0.92}}}, "ends_in_HSE06": {"start": [{"atom": "H274", "bonds_angstrom": {"Al192": 1.799}}, {"atom": "H275", "bonds_angstrom": {"O216": 0.973}}, {"atom": "Al192", "bonds_angstrom": {"O261": 1.755, "O269": 1.76, "H274": 1.799, "O234": 1.807, "O87": 2.096}}, {"atom": "Al144", "bonds_angstrom": {"O228": 1.809, "O273": 1.849, "O222": 1.85, "O255": 1.884, "O216": 1.939}}, {"atom": "Al146", "bonds_angstrom": {"O245": 1.77, "O255": 1.782, "O269": 1.787, "O78": 1.848}, "bond_angles_degrees": [102.3, 102.5, 103.7, 109.1, 116.9, 121.3]}, {"atom": "Al149", "bonds_angstrom": {"O262": 1.758, "O228": 1.758, "O232": 1.784, "O257": 1.914, "O216": 2.19}}, {"atom": "O216", "bonds_angstrom": {"H275": 0.973, "Al176": 1.931, "Al144": 1.939, "Al149": 2.19}, "bond_angles_degrees": [82.2, 88.6, 89.0, 101.5, 129.3, 147.4]}], "end": [{"atom": "H274", "bonds_angstrom": {"H275": 0.755}}, {"atom": "H275", "bonds_angstrom": {"H274": 0.755}}, {"atom": "Al192", "bonds_angstrom": {"O261": 1.735, "O269": 1.736, "O234": 1.801, "O87": 1.815}, "bond_angles_degrees": [89.5, 99.4, 115.3, 115.4, 116.5, 116.5]}, {"atom": "Al144", "bonds_angstrom": {"O216": 1.805, "O222": 1.816, "O228": 1.828, "O273": 1.87, "O255": 1.934}}, {"atom": "Al146", "bonds_angstrom": {"O245": 1.764, "O255": 1.776, "O269": 1.799, "O78": 1.83}, "bond_angles_degrees": [99.3, 104.8, 107.6, 109.7, 117.2, 117.8]}, {"atom": "Al149", "bonds_angstrom": {"O232": 1.759, "O262": 1.767, "O228": 1.791, "O216": 1.872, "O257": 2.121}}, {"atom": "O216", "bonds_angstrom": {"Al176": 1.767, "Al144": 1.805, "Al149": 1.872}, "bond_angles_degrees": [91.2, 125.6, 143.1]}]}, "near_atoms_in_HSE06_angstrom": {"start": {"H275": [0.12, -0.26, 0.68], "H274": [-0.27, 0.6, -1.04], "O216": [1.01, -0.65, 0.67], "Al144": [1.22, -1.06, -1.22], "Al149": [1.78, 1.3, 0.02], "O262": [0.62, 1.81, 1.23], "O273": [-0.29, -2.11, -1.04], "Al176": [0.71, -1.31, 2.46], "O207": [-0.71, -0.05, 2.65], "Al186": [-2.01, -1.54, -1.21], "O228": [2.41, 0.31, -1.29], "Al192": [-1.84, 1.41, -1.38], "O261": [-2.73, 0.05, -0.73], "O256": [-0.72, -2.49, 1.64], "O234": [-1.51, 2.84, -0.32], "O255": [0.83, -0.81, -3.04], "O257": [1.32, 2.96, -0.8], "Al161": [0.05, 3.26, 0.47], "Al147": [0.2, 1.59, 2.95], "O269": [-1.37, 1.38, -3.08], "O232": [3.23, 1.13, 1.05], "O229": [1.77, 0.14, 3.24], "O222": [2.75, -2.09, -1.07], "Al146": [0.19, 0.74, -3.65], "O199": [2.22, -2.34, 2.76], "Al168": [4.03, -0.62, -1.32], "O245": [1.26, 2.14, -3.51], "O87": [-3.7, 2.36, -1.55], "Zn34": [2.35, -1.97, -3.64], "Al148": [-3.12, 3.59, -0.41], "O236": [0.31, -1.58, 4.48], "Zn48": [-1.76, 3.21, -3.71], "O78": [-0.1, 0.37, -5.43]}, "top, those over 0.1 Å from the start": {"H275": [0.0, 0.0, 0.0], "H274": [-0.49, 0.46, -0.72], "O216": [1.01, -0.55, 0.51], "Al144": [1.32, -1.14, -1.23], "Al149": [1.81, 1.21, 0.07], "Al176": [0.69, -1.2, 2.19], "Al192": [-2.04, 1.48, -1.39], "O261": [-2.83, 0.05, -0.8], "O269": [-1.28, 1.39, -2.95], "O199": [2.17, -2.25, 2.68], "O236": [0.38, -1.62, 4.59]}, "end, those over 0.1 Å from the start": {"H275": [-0.35, 0.5, -0.44], "H274": [-0.19, 0.74, -1.14], "O216": [1.21, -0.66, 0.57], "Al144": [1.34, -1.16, -1.16], "Al149": [1.8, 1.07, 0.15], "Al176": [0.71, -1.22, 2.17], "Al192": [-2.17, 1.56, -1.47], "O257": [1.26, 2.87, -0.83], "O269": [-1.28, 1.41, -2.95], "O222": [2.84, -2.18, -1.16], "O87": [-3.76, 2.44, -1.56], "Al148": [-3.14, 3.67, -0.35], "O236": [0.39, -1.64, 4.63]}}, "run_times": ["r²SCAN relaxation in our DFT code (273 atoms): 41 s on 16 vCPUs (AMD EPYC).", "r²SCAN single point with a search for lower states in our DFT code, 4 runs (273 to 274 atoms): 134 to 228 s each on 16 vCPUs (AMD EPYC, Intel Xeon).", "sketches of the reaction's routes from a model of springs: 4 s on 2 vCPUs (AMD EPYC).", "searches for saddles and their ends with a learned potential, and not DFT (274 atoms): 70 s on one shared H100.", "r²SCAN single point in our DFT code, 4 runs (274 atoms): 65 to 86 s each on 16 vCPUs (AMD EPYC).", "r²SCAN relaxation of a reaction's end in our DFT code, 6 runs (274 atoms): 65 to 367 s each on 16 vCPUs (AMD EPYC, Intel Xeon).", "r²SCAN elastic band in our DFT code, 2 runs (274 atoms): 1,785 to 1,945 s each on 16 vCPUs (Intel Xeon).", "HSE06 relaxation in our DFT code (273 atoms): 400 s on 16 vCPUs (AMD EPYC).", "HSE06 single point with a search for lower states in our DFT code (273 atoms): 607 s on 32 vCPUs (AMD EPYC).", "HSE06 relaxation of a reaction's end in our DFT code, 2 runs (274 atoms): 15 to 24 s each on one H200.", "HSE06 elastic band in our DFT code (274 atoms): 109 s on one H200.", "HSE06 single point with a search for lower states in our DFT code, 3 runs (274 atoms): 40 to 43 s each on one H200.", "HISS single point with a search for lower states in our DFT code, 3 runs (274 atoms): 53 to 68 s each on one H200.", "HISS single point with a search for lower states in our DFT code (273 atoms): 625 s on 32 vCPUs (AMD EPYC).", "r²SCAN displacements of hydrogen in our DFT code, 3 runs (274 atoms): 512 to 1,465 s each on 16 vCPUs (Intel Xeon)."]}